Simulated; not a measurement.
{"formula": "CdSiP2", "space_group": "I-42d", "property": "the optical frequencies, with the atoms that move in each", "method": {"name": "lattice dynamics at Γ, starting from the crystal as relaxed in r²SCAN+D3", "program": "our DFT code", "run_in": "r²SCAN+D3", "as_run": ["Our DFT code calculated the vibrations at Γ by perturbation theory in r²SCAN+D3, for the relaxed crystal."], "in_general": "The harmonic frequencies at the zone centre of the primitive cell are calculated in the ground state's own method and magnetic order, for a metal or an insulator. They leave out the longitudinal shift, anharmonicity and the rest of the zone, so they can't show that a crystal is stable. Against 15 or more crystals' measurements, r²SCAN's and HSE06's highest frequency was typically 2 or 3% off, more if soft. Our DFT code gives the force constants, or VASP the forces on displaced atoms, from which our own scripts take them. The scripts impose the crystal's symmetry and the acoustic sum rule, and find the modes."}, "notes": ["Our DFT code calculated the vibrations at Γ by perturbation theory in r²SCAN+D3, for the relaxed crystal."], "structure": {"cell": {"a": 5.668, "c": 10.424}, "sites": [["Cd", "4a", 0, 0, 0], ["Si", "4b", 0, 0, 0.5], ["P", "8d", 0.2957, 0.25, 0.125]], "relaxed_in": "r²SCAN+D3", "starting_structure": "a calculated one from the Open Quantum Materials Database"}, "values": {"lowest_optical_vibration_at_Γ_in_cm⁻¹": 68, "highest_vibration_at_Γ_without_the_longitudinal_shift_in_cm⁻¹": 488}, "notes_on_the_results": {"notes": ["Optical vibrations at Γ in cm⁻¹, each with the element that has the largest share of its kinetic energy: 68 (×2, 82% Cd), 89 (93% Cd), 111 (37% Cd), 156 (×2, 35% Cd), 252 (×2, 49% P), 285 (×2, 86% P), 301 (85% P), 301 (100% P), 318 (61% P), 329 (100% P), 389 (100% P), 451 (66% Si), 455 (×2, 62% Si), 487 (×2, 53% Si), 488 (55% P). In a polar crystal these are the transverse frequencies.", "Each element's frequency in cm⁻¹, if one of its atoms moved in every primitive cell, all in step, with the other atoms held, as a root mean square over sites and directions: Cd 123, Si 378 and P 329. The root mean square of all the frequencies at Γ, with the three acoustic ones as zero, is 306 cm⁻¹."]}, "run_times": {"this_calculation": ["Our DFT code, r²SCAN+D3 DFPT Γ-point phonons with their ground state (8 atoms, 5×5×5 k-mesh): 1.8 min on 16 vCPUs (AMD EPYC)."]}}